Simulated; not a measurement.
{"formula": "Ag4Se2S", "space_group": "C2/m", "property": "optical response and colour of a metal", "method": {"name": "r²SCAN", "program": "dft", "known_error": "In our tests on 21 metals, its reflectance near 633 nm missed the measured one by 4 percentage points in the median, but by 19 to 28 in copper, TiN and AuAl₂, and in an earlier test by 38 in VN."}, "notes": ["The spectrum is that of independent particles, without local fields or spin–orbit coupling. The free electrons' damping isn't calculated, but taken as 0.1 eV. The transitions between bands are smeared by 0.1 eV, and their lifetimes, which would smooth peaks and dips, are left out.", "A reflectance is a flat surface's at normal incidence, and the colour is that of its mirror reflection in daylight. They and ε are means over polarisations. The film is free-standing and has that mean ε, and the sunlight is AM1.5G. The sphere is far smaller than the wavelength, and a value for a range is a mean over photon energy. The dip is the lowest clear local minimum from 390 to 750 nm, and its place is only rough.", "r²SCAN puts the filled d bands of Ag too high, so any transitions from them begin too low, in a true metal by some tenths of an eV.", "The lowest plasmon is taken as the first energy at which ε₁ rises through zero with an ε₂ under 2, or under 5 if that zero is sharp. The strongest peak of energy loss can lie far higher. Over 8 eV ε₁ often grazes zero, so the plasmon can be many eV wide, and another zero could have counted. Its energy hasn't been tested against measurement.", "The remaining notes are on the crystal's structure and ground state.", "r²SCAN puts Cu's and Ag's filled d levels too high, so such a compound's gap is typically 0.6 to 1.1 eV too narrow, and can close."], "values": {"unscreened_plasma_energy_of_free_electrons_eV": 1.54, "least_unscreened_plasma_energy_over_polarisations_eV": 0.89, "polarisation_of_plasmon_and_onset": "in the direction in which the crystal conducts best", "lowest_plasmon_eV": 12.36, "interband_onset_eV": null, "reflectance_percent": {"450 nm": 34, "550 nm": 35, "633 nm": 31, "650 nm": 30}, "permittivity_at_633_nm": {"ε1": 9.7, "ε2": 6.3}, "dip_in_reflectance": {"wavelength_nm": 410, "reflectance_percent": 29}, "interband_ε2": {"0.5 eV": 6.4, "0.75 eV": 5.8, "1 eV": 6.5, "1.25 eV": 6.1, "1.5 eV": 6.0, "2 eV": 6.6, "3 eV": 5.6, "5 eV": 9.2}, "colour_CIELAB": {"L*": 65, "a*": -4, "b*": 0, "C*": 4}, "sunlight_absorbed_by_an_opaque_piece_percent": 68, "daylight_through_a_10_nm_film_percent": 44, "width_of_hyperbolic_range_eV": 0.0, "absorption_of_a_small_sphere_in_water_um2_per_um3": {"400 to 700 nm": 9.5, "700 to 1350 nm": 4.8}, "mean_interband_ε2_from_800_to_2500_nm": 6.0}, "structure": {"cell": {"a": 11.824, "b": 4.251, "c": 7.171, "beta": 125.79}, "sites": [["Ag", "4i", 0.1524, 0, 0.8584], ["Ag", "4i", 0.3538, 0, 0.7615], ["Se", "4i", 0.3709, 0, 0.394], ["S", "2a", 0, 0, 0]], "relaxed_in": "r²SCAN", "starting_structure": "a calculated one from the Alexandria database"}, "ground_state": {"method": "r²SCAN", "program": "dft", "energy_above_hull_meV_per_atom": 64, "magnetic_order": "none"}, "notes_on_the_results": {"notes": ["The free electrons' plasma energy is 1.54 eV (1.9 perpendicular to the bc plane, 1.7 along b and 0.9 along c). The plasmon is given for light polarised in the direction in which the crystal conducts best. That polarisation's ε₁ first rises through zero at 0.53 eV, but with an ε₂ of 11 that is too damped to count as a plasmon. The lowest zero that is sharp, or has little loss, is the plasmon at 12.36 eV.", "Up to 8 eV, the mean ε₂ of the transitions between bands has local peaks of 9.3 at 2.2 eV and 9.7 at 4.2 eV. For light polarised in the direction in which the crystal conducts best, the ε₂ of the transitions between bands is already over 1 at 0.3 eV, the lowest energy that is looked at, so no onset is given. A clear window, in which it stays under 1 just above the plasmon, is looked for only where the plasmon lies under 5 eV.", "At 633 nm, by axis, ε is 7.2 + 2.7i along b, 9.2 + 3.0i at 6° from c and 13 + 13i nearly perpendicular to the bc plane. Depending on the polarisation, the reflectance runs from 23 to 42%, a contrast of 20 points by the unrounded values.", "Between 0.5 and 5 eV, a small sphere of it in water absorbs with its most prominent peak at 2.89 eV, where its cross-section for each volume is 16 μm² per μm³ and ε is 0.71 + 7.7i for the polarisation that absorbs most. By 5 eV that cross-section has risen further, to 45. The sphere's plasmon needs ε₁ near −3.5 and a small ε₂.", "From 5.05 eV to 7.53 eV, ε₁ is negative for one polarisation and positive for another, and that is the widest of several such stretches. But to count as hyperbolic it has to be larger in size than ε₂ in both, and no such range is 0.05 eV wide. Within that stretch it comes nearest at 5.52 eV, where ε is −1.8 + 6.6i nearly perpendicular to the bc plane and 1.9 + 6.4i at 5° from c."]}, "run_times": {"this_property": ["r²SCAN single point with independent-particle optics (7 atoms, 400 k-points, 200-point k-mesh for the optics, 101 bands, k·p interpolation between the k-points): 2.8 min on 4 vCPUs (Intel Xeon)."]}}